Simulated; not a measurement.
{"formula": "KCu3S2", "space_group": "C2/m", "property": "relaxed structure and formation energy", "method": {"name": "r²SCAN", "program": "dft", "known_error": "On compounds other than oxides and halides in our tests, it missed measured formation enthalpies by 0.06 eV per atom and volumes by 1.6% on average. Its competing phases and elements may have used any of our builds. Put on one zero, their energies agreed within 0.13 meV per atom in nine of ten, but about one magnetic run in fifty ended in another state."}, "notes": ["A learned potential took the relaxation's first steps, and DFT finished it. No distortion of lower symmetry was looked for, except any that an order of spins or orbitals brings, so the crystal may be unstable against one.", "The hull is built from a list of measured and predicted phases of these elements, in the same method. Most of those were relaxed by a learned potential and then loosely by DFT, which in a few left the potential's cell as it was.", "In our tests the cohesive energies of 22 transition metals missed by 0.4 eV per atom on average, and a compound carries its elements' errors in proportion.", "A label such as Cu1 counts that element's sites, in the structure's order.", "The formation energy is relative to bcc K, fcc Cu and orthorhombic S₈.", "A real form can lie above another if it is made at high pressure or temperature. DFT can also misrank two forms, as r²SCAN puts rutile above anatase, and hcp Co above bcc.", "r²SCAN puts Cu's and Ag's filled d levels too high, so such a compound's gap is typically 0.6 to 1.1 eV too narrow, and can close."], "values": {"formation_energy_eV_per_atom": -0.574, "energy_above_hull_meV_per_atom": 23, "cohesive_energy_eV_per_atom": 3.65, "band_gap_eV": 0.77, "gap_is_direct": false, "least_direct_gap_eV": 0.85, "density_g_per_cm3": 4.58, "volume_Å3_per_atom": 17.76, "magnetic_order": "none", "dimensions_of_bonding": 3, "is_polar": false, "nearest_neighbours_Å": {"Cu–S": 2.22, "K–S": 3.2}, "neighbours": {"K": "7 S at 3.20 to 3.34 Å", "Cu1": "3 S at 2.33 Å and 7 Cu at 2.61 to 2.91 Å", "Cu2": "2 S at 2.22 and 2.30 Å (121° apart) and 5 Cu (2 at 2.59, 2 at 2.64 and 1 at 2.68 Å) [2 more S at 2.94 Å]", "Cu3": "3 S (1 at 2.27 and 2 at 2.35 Å) and 6 Cu at 2.61 to 2.91 Å [1 more S at 3.03 Å]", "S1": "4 Cu (1 at 2.22, 1 at 2.33 and 2 at 2.35 Å) and 3 K (2 at 3.24 and 1 at 3.34 Å)", "S2": "4 Cu (1 at 2.27, 1 at 2.30 and 2 at 2.33 Å) and 4 K (2 at 3.20 and 2 at 3.33 Å) [SCu₄K₄ square antiprism]"}, "shortest_distances_of_other_pairs_Å": {"K–Cu": 3.47, "K–K": 3.66}, "lowest_mixture_of_other_formulas": [{"formula": "KCu2S2", "space_group": "I4/mmm", "share_of_atoms": 0.833, "formation_energy_eV_per_atom": -0.7, "structure_is_from": "the Materials Project"}, {"formula": "Cu", "share_of_atoms": 0.167}], "energy_above_that_mixture_meV_per_atom": 9}, "measured": ["Measured at an unlisted temperature: a = 14.773 Å, b = 3.946 Å, c = 8.182 Å and β = 113.50° (Zeitschrift für Naturforschung B 32, 11, 1977; COD 7221193). The relaxed volume is 2.5% smaller. In the measured cell, the relaxed fractional coordinates put every atom within 0.08 Å of its measured place.", "Measured: band gap 1.46 eV (powder, UV-vis absorption).", "Measured: density 4.46 g/cm³ (CsAg3S2 type, X-ray density, X-ray diffraction).", "Measured: volume 18.23 Å³/atom (diffraction)."], "structure": {"cell": {"a": 14.52, "b": 3.869, "c": 8.246, "beta": 113.04}, "sites": [["K", "4i", 0.1338, 0, 0.0434], ["Cu", "4i", 0.0649, 0, 0.4115], ["Cu", "4i", 0.31, 0, 0.5799], ["Cu", "4i", 0.4061, 0, 0.3614], ["S", "4i", 0.1935, 0, 0.691], ["S", "4i", 0.4774, 0, 0.7589]], "relaxed_in": "r²SCAN", "before_relaxation": {"source": "a measured one from the Crystallography Open Database", "space_group": "C2/m", "cell": {"a": 14.773, "b": 3.946, "c": 8.182, "beta": 113.5}, "sites": [["K", "4i", 0.1346, 0, 0.0433], ["Cu", "4i", 0.0606, 0, 0.4021], ["Cu", "4i", 0.3116, 0, 0.5735], ["Cu", "4i", 0.4036, 0, 0.3564], ["S", "4i", 0.1953, 0, 0.6847], ["S", "4i", 0.4796, 0, 0.7605]]}}, "notes_on_the_results": {"notes": ["Through their 3 S, Cu1 and Cu3 each share corners with 9 Cu (Cu–S–Cu 68 to 120°). Through its 2 S, Cu2 shares corners with 6 Cu (Cu–S–Cu 69 to 120°). That count leaves out K.", "The crystal lies 23 meV per atom above another structure of this formula, one built by analogy with a form of CsCu₃S₂, in space group P-3m1. That structure has a formation energy of −0.597 eV per atom and 22.9 Å³ per atom, and is listed with 6 atoms in its primitive cell. On its own mesh of k-points, that structure's gap is 1.4 eV in r²SCAN.", "The relaxed crystal is itself among the listed phases, one from the Materials Project, and the Materials Project or the COD lists a sample in its space group.", "No moments survive from a start with parallel spins.", "The band gap is indirect, from the zone-boundary point k = (1, 0, −0.5) to Γ. The least direct gap lies at Γ. Here k is in the reciprocal axes of the conventional cell."]}, "run_times": {"relaxation_and_ground_state": ["r²SCAN single point, 2 runs (12 atoms): 20 s (48 k-points, spin-polarised) and 28 s (200 k-points) on 4 vCPUs (AMD EPYC).", "r²SCAN single point (12 atoms, 240 k-points): 7 s on 16 vCPUs (AMD EPYC).", "r²SCAN relaxation (12 atoms, 96 k-points, 5 steps): 6 s on 16 vCPUs (AMD EPYC).", "r²SCAN single point with band energies (12 atoms, 108 k-points, bands at 181 k-points): 7 s on 16 vCPUs (AMD EPYC).", "r²SCAN single point with band energies (12 atoms, 108 k-points, bands at 20 k-points): 14 s on 4 vCPUs (AMD EPYC).", "Together these used 9.5 vCPU-minutes."]}}